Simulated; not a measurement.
{"step": "Al(N(CH3)2)3* → Al(N(CH3)2)2* + N(CH3)2*", "covered_by": "N(CH3)2*, 7 in the cell, or 3.8 a nm²", "face": "θ-CuAl₂(001)", "about": "Part of a network of reactions for the thermal atomic layer deposition of CuAl2 on itself. The slab was cut from the crystal at rev-vdW-DF2's lattice (a = 6.044, c = 4.870 Å), and is 7.1 Å thick, with its lowest 55% of atoms held and Al outermost. In rev-vdW-DF2 it had the lowest surface energy of 29 endings of 9 low-index faces that aren't polar, each in its smallest cell, at chemical potentials midway between those of the film's equilibria with its two neighbouring solids. In rev-vdW-DF2's tests of this slab with Cl, CO and an adatom, a finer k-mesh than the energies' moved an energy of adsorption by up to 0.07 eV (5.8%), a wider cell (where the site was the same) by 0.02 eV (1.8%), and more held layers by 0.10 eV (8.0%), where the percentages are of those energies' mean size. The film is taken to be this form of the crystal, though it may grow in another, or be amorphous.", "method": "Plane-wave PAW DFT in our DFT code. rev-vdW-DF2 made the structures and vibrations, from starts that learned potentials proposed, and r²SCAN+rVV10, optB88-vdW and RPBE are single points on those structures. optB88-vdW is close kin to rev-vdW-DF2, so their agreement shows little. RPBE has no dispersion, so it binds large fragments too weakly, to the slab and to each other. A star marks what is adsorbed. Energies are electronic, with no zero-point energy unless they say so. PET-MAD ran with D3 dispersion. The slab is Al80Cu30, with its lowest 60 atoms held, in a cell of 1.83 nm² by 27.5 Å, with a dipole correction. Its k-mesh is 2×2 shifted for structures and 3×3 for energies, which are extrapolated from a Gaussian smearing of 0.2 eV. Each energy had a search for lower electronic states. rev-vdW-DF2's also tested for a magnet, and the other methods have spin only where it found one. In a bond or a structure the slab's atoms are marked (s) and the layer's (l), and z is from the slab's highest atom under the layer alone. Atoms count as bonded within 1.22 times the sum of their covalent radii plus 0.1 Å, and hollows of different stacking aren't told apart. Wavenumbers are with the slab held still, so by the reduced mass the stretch of a bond to one of its atoms is too low, by up to about half where that atom is much the lighter. The layer is held still too, so the stretch of a heavy atom's bond to one of its light atoms can be several times too low. The layer's copies are spectators, and whatever the equation names is added to them. Every structure has that same count, which stay whole on the slab but are arranged anew, and its energy is taken against the layer alone, as its own search arranged it, which needn't be the lowest way. What is added can squeeze the spectators into the rest of a small cell, which can cost more than on a wide face at this coverage. Only a metal atom that is added, bare or in a complex, may bond to spectators, and not if one of its ligands is their like. Any other bond to one counts as another species, and so as another step. Whether such a layer would form, or last at a process's temperature, isn't tested here. Each reactant and product is at its lowest found, in a cell of its own with the whole layer. But Al(N(CH3)2)3* was sought by landing the free molecule, so a lower form may lie behind a barrier. A path may pass through such a form, and the values still count from the given one.", "the_layer_alone_in_rev-vdW-DF2": {"copies_by_their_bonds": {"N to 2 Al": 5, "N to 1 Al": 2}}, "search": "The learned potential PET-MAD began 18 scans and 40 guesses with the bonds half made, tried tops in 64 further arrangements of the spectators, and refined the lowest. DFT tried 2 of its lowest paths, and a lower one may exist. Moves between sites, of the spectators too, are taken to be faster than the step.", "known_errors": ["Against 15 barriers of small molecules on Ru, Rh, Ir and NiAl, derived from measurements (three are those of functionals that match molecular beams, one of them RPBE), the mean absolute error was 0.41 eV (46% of the mean size) in rev-vdW-DF2, 0.50 (55%) in r²SCAN+rVV10, 0.35 (39%) in optB88-vdW and 0.16 (18%) in RPBE. On average rev-vdW-DF2 put the 7 from the gas 0.56 eV (77%) too low, the 5 splittings on the surface 0.29 eV (31%) too low and the 3 recombinations 0.28 eV (22%) too high. In rev-vdW-DF2, 29 differences between them of over 0.2 eV (0.87 on average) were 58% off, and 86% had the right sign. So rev-vdW-DF2 missed our pass mark (0.2 eV and 25%, with differences under 50% off and 85% right in sign). RPBE met it. Trends between faces are barely tested. No measured case had a halogen, a precursor or a large ligand, or was on Mo or a silicide.", "In all 26 whole reactions that were checked against tabulated enthalpies (of metal halides, carbonyls and RuO₄), all four methods put the way from the gaseous precursor to the film too far uphill, by a mean 1.6 to 1.9 eV a molecule (47% to 57% of the mean size). Their spread doesn't show this error, and how it's shared among the steps is unknown.", "That check is of clean faces. Among spectators only two values were checked, water's binding among O on Ru and CO's barrier to burning among O on Rh (with 0.44 of a layer, against the measured 0.5), and the mean absolute error was 0.18 eV (20% of the mean size) in rev-vdW-DF2, 0.33 (37%) in r²SCAN+rVV10, 0.18 (21%) in optB88-vdW and 0.27 (30%) in RPBE. These are too few for a pass.", "A lower arrangement may exist. A fragment that is no step's reactant has seldom had such a start.", "Of 161 random states and tops on covered faces, a search twice as long from another seed found one lower by over 0.1 eV for 29 (18%), by 1.12 eV at most, and only a higher one for 25. It found one for 1 of the 2 that had none.", "In 14 random cases with no spin in the narrower cells, VASP's r²SCAN+rVV10 gave the saddles' heights over their two ends within 0.008 eV of this program's on average (1.0% of their mean size), and 0.04 eV at worst."], "outcome": "The top is a saddle that was converged on DFT's forces, with a negative curvature along its mode. DFT relaxations from its two sides gave the structures before and after it. Those could stop at 0.05 eV/Å, so either may be a shelf and no true minimum.", "top_above_the_reactants_eV": {"covered": {"rev-vdW-DF2": 0.85, "r²SCAN+rVV10": 0.65, "optB88-vdW": 0.96, "RPBE": 1.13, "range": "0.48 eV, 53% of their mean size (0.31 eV without RPBE)"}, "clean": {"rev-vdW-DF2": 0.87, "r²SCAN+rVV10": 1.09, "optB88-vdW": 0.84, "RPBE": 0.59}}, "top_above_the_free_molecule_eV": {"covered": {"rev-vdW-DF2": 0.05, "r²SCAN+rVV10": -0.09, "optB88-vdW": -0.2, "RPBE": 3.46, "range": "3.66 eV, 385% of their mean size (0.25 eV without RPBE)", "signs": "differ"}, "clean": {"rev-vdW-DF2": -1.82, "r²SCAN+rVV10": -1.83, "optB88-vdW": -1.95, "RPBE": -0.48}}, "rise_of_the_top_from_the_clean_face_eV": {"rev-vdW-DF2": 1.87, "r²SCAN+rVV10": 1.74, "optB88-vdW": 1.76, "RPBE": 3.94, "range": "2.20 eV, 95% of their mean size (0.13 eV without RPBE)", "signs": "agree"}, "entrance": {"about": "A rough estimate of what it costs to get through the layer. PET-MAD pressed the molecule through the layer onto the slab and lifted it off in several ways, and DFT relaxed only the highest point of the lowest one or two, with the height of its centre held and springs that keep its bonds from stretching far, which can raise it. A point whose layer then moved by over 0.8 Å is passed over, so the easiest way in may be lower. It lay 5.2 Å from the slab. That is no saddle, it includes any rearranging of the layer, and the factor has no entropy. The layer moved by up to 0.6 Å in that relaxation, so a point further in may lie higher.", "above_the_free_molecule_eV": {"rev-vdW-DF2": 0.36, "r²SCAN+rVV10": 0.11, "optB88-vdW": 0.36, "RPBE": 1.19, "range": "1.08 eV, 214% of their mean size (0.25 eV without RPBE)", "signs": "agree"}, "°C": [200, 300, 400], "log10_Boltzmann_factor": {"rev-vdW-DF2": [-3.9, -3.2, -2.7], "r²SCAN+rVV10": [-1.2, -1.0, -0.8], "optB88-vdW": [-3.8, -3.2, -2.7], "RPBE": [-12.7, -10.5, -8.9], "range": [11.5, 9.5, 8.1], "range_without_RPBE": [2.7, 2.2, 1.9]}}, "rates": {"about": "By transition-state theory, at kT/h over the highest in free energy of the top and the two sides, with no tunnelling, diffusion or count of equivalent paths. Where two fragments meet, a constant is per site, and is to be multiplied by both coverages. The adsorbate's atoms vibrate harmonically on a rigid slab, with imaginary modes and those under 50 cm⁻¹ raised to that, which understates the entropy of what is loosely bound. They leave out the layer's own vibrations and the entropy of its arrangements. The products apart have no energy here, so no rise to them is counted.", "°C": [200, 300, 400], "forward": {"rev-vdW-DF2_zero_point_change_to_the_top_eV": -0.03, "rev-vdW-DF2_prefactor_over_the_top_at_300_°C_per_s": "4.3e+12", "log10_rate_constant_per_s": {"rev-vdW-DF2": [3.9, 5.4, 6.5], "r²SCAN+rVV10": [6.0, 7.2, 8.0], "optB88-vdW": [2.7, 4.4, 5.7], "RPBE": [0.9, 3.0, 4.4], "range": [5.1, 4.2, 3.6], "range_without_RPBE": [3.3, 2.8, 2.3]}}, "from_the_gas": {"about": "Of an ideal gas that is trapped at every collision, and then either leaves or takes this step, on 15 sites a nm². It assumes a free way to where the path begins, which may be a ready hole in the layer, so the real chance may be orders of magnitude lower, as by the entrance's factor.", "collisions_per_site_and_s_at_10_Pa": [6400.0, 5800.0, 5400.0], "log10_chance_per_collision_if_the_way_in_is_free": {"rev-vdW-DF2": [-9.2, -8.9, -8.7], "r²SCAN+rVV10": [-7.6, -7.6, -7.6], "optB88-vdW": [-6.5, -6.7, -6.8], "RPBE": [-45.5, -38.9, -34.2], "range": [39.0, 32.2, 27.4], "range_without_RPBE": [2.7, 2.2, 1.9]}}}, "in_rev-vdW-DF2": {"apart": {"Al(N(CH3)2)3*": "Al to 3 Al; N to 1 Al (×2)"}, "along_the_path": {"before": {"eV_against_the_top_on_the_structures_mesh": -0.78, "parting_Al1–N6_Å": 1.98, "bonded": "Al to 3 Al; N to 1 Al (×2)"}, "top": {"eV_against_the_top_on_the_structures_mesh": 0.0, "parting_Al1–N6_Å": 3.1, "bonded": "Al to 3 Al; N to 1 Al (×2)"}, "after": {"eV_against_the_top_on_the_structures_mesh": -0.06, "parting_Al1–N6_Å": 3.66, "bonded": "Al to 3 Al; N to 1 Al (×2)"}}, "at_the_top": {"bonds_to_the_slab_Å": {"Al1–Al(s)": [2.59, 2.82, 2.92], "N6–Al(s)": [1.91], "N24–Al(s)": [2.03]}, "own_bonds_Å": {"C2–N6": 1.45, "N6–C7": 1.45, "Al1–N15": 1.82, "C11–N15": 1.45, "N15–C16": 1.45, "Al1–N24": 1.94, "C20–N24": 1.48, "N24–C25": 1.47}, "bader_charge_e": "not given, as its basins were doubtful", "work_function_eV": {"the_layer_alone": 2.83, "with_it": 2.88}, "wavenumbers_cm-1": "80i 76 87 113 114 121 132 158 172 179 189 199 207 217 231 243 263 281 290 296 301 326 334 379 401 445 465 496 536 608 920 939 972 1027 1040 1055 1072 1076 1091 1114 1120 1132 1134 1140 1166 1212 1218 1248 1375 1388 1389 1394 1403 1410 1414 1419 1423 1425 1430 1435 1442 1444 1446 1452 1459 1465 2803 2818 2824 2829 2838 2842 2851 2862 2892 2900 2951 2972 2976 2984 3004 3038 3051 3079", "to_the_nearest_spectators_Å": ["H3–H(l) 1.89", "H27–H(l) 2.02", "H14–H(l) 2.11"], "structure_Å": "Al1 0.00 0.00 1.76; C2 -2.23 1.81 3.02; H3 -1.29 2.21 2.61; H4 -2.85 2.66 3.36; H5 -1.97 1.22 3.92; N6 -2.92 0.99 2.04; C7 -4.13 0.50 2.68; H8 -3.90 -0.14 3.56; H9 -4.73 -0.09 1.97; H10 -4.77 1.33 3.04; C11 1.16 1.79 3.62; H12 2.17 1.76 4.10; H13 0.52 2.41 4.29; H14 1.25 2.32 2.66; N15 0.61 0.47 3.41; C16 0.43 -0.22 4.68; H17 -0.15 0.40 5.39; H18 1.40 -0.44 5.17; H19 -0.10 -1.17 4.55; C20 0.33 -2.67 2.44; H21 1.29 -2.15 2.45; H22 0.08 -2.93 3.48; H23 0.45 -3.61 1.87; N24 -0.71 -1.80 1.86; C25 -2.00 -2.09 2.49; H26 -2.00 -1.81 3.56; H27 -2.78 -1.51 1.98; H28 -2.23 -3.16 2.39; Al(s) -0.83 -1.89 -0.16; Al(s) 1.94 -0.92 -0.21; Al(s) 0.06 1.37 -0.44; Al(s) -2.84 0.93 0.14; H(l) -1.68 3.75 1.59; H(l) -4.49 -2.36 2.63; H(l) 3.26 2.25 2.03"}}, "notes": ["In RPBE the reactant lies above the free molecule at this structure, so barriers and rates from that state mean little there."], "notes_on_the_results": {"doubts": ["Al(N(CH3)2)3*, with the layer, moves an atom of the slab by about 0.95 Å, so it doesn't simply lie on the face as that was cut.", "The top, with the layer, moves an atom of the slab by about 0.98 Å, so it doesn't simply lie on the face as that was cut."]}, "run_times": ["a search for a fragment's layers with the learned potential PET-MAD (245 atoms): 12,039 s on 16 vCPUs (Intel Xeon).", "anneals by molecular dynamics, and relaxations with a learned potential, and not DFT (173 atoms): 119 s on one shared H100.", "relaxations with a learned potential, and not DFT (173 atoms): 3 s on one shared H100.", "rev-vdW-DF2 relaxation of a slab in our DFT code, 5 runs (173 atoms): 199 to 618 s each on 16 vCPUs (AMD EPYC, Intel Xeon).", "rev-vdW-DF2 single point on a slab in our DFT code, with a search for lower electronic states, 3 runs (173 atoms): 49 to 768 s each on 16 vCPUs (AMD EPYC, Intel Xeon).", "a search for a fragment's poses with the learned potential PET-MAD (138 atoms): 2,027 s on 16 vCPUs (AMD EPYC).", "a search for a step's saddles with the learned potential PET-MAD, 2 runs (138 to 201 atoms): 1,009 to 3,745 s each on 16 vCPUs (Intel Xeon).", "a search for a fragment's poses among spectators with the learned potential PET-MAD (201 atoms): 4,624 s on 16 vCPUs (AMD EPYC).", "rev-vdW-DF2 search for a saddle and its ends in our DFT code, with the learned potential PET-MAD choosing the steps (201 atoms): 1,313 s on 16 vCPUs (AMD EPYC).", "r²SCAN+rVV10 single point on a slab in our DFT code, with a search for lower electronic states (173 atoms): 631 s on 16 vCPUs (Intel Xeon).", "optB88-vdW single point on a slab in our DFT code, with a search for lower electronic states (173 atoms): 85 s on 16 vCPUs (AMD EPYC).", "RPBE single point on a slab in our DFT code, with a search for lower electronic states (173 atoms): 95 s on 16 vCPUs (AMD EPYC).", "rev-vdW-DF2 single point on a slab in our DFT code, with a search for lower electronic states (201 atoms): 281 s on 32 vCPUs (AMD EPYC).", "r²SCAN+rVV10 single point on a slab in our DFT code, with a search for lower electronic states (201 atoms): 172 s on 32 vCPUs (AMD EPYC).", "optB88-vdW single point on a slab in our DFT code, with a search for lower electronic states (201 atoms): 81 s on 32 vCPUs (AMD EPYC).", "RPBE single point on a slab in our DFT code, with a search for lower electronic states (201 atoms): 150 s on 32 vCPUs (Intel Xeon).", "rev-vdW-DF2 force constants of an adsorbate by finite differences in our DFT code, 5 runs (201 atoms): 875 to 1,940 s each on 16 vCPUs (AMD EPYC, Intel Xeon)."]}